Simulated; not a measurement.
{"formula": "RbLaO2", "space_group": "P6_3/mmc", "property": "electric field gradients and quadrupole couplings", "method": {"name": "r²SCAN", "program": "dft", "known_error": "In our tests on 74 crystals, 83 quadrupole couplings of various elements lay typically 10% from the measured ones, and within 25% four times in five, though small ones can be far off."}, "notes": ["The gradients are for atoms at rest. Vzz is the tensor's principal value of largest size. A coupling is the size of eQVzz/h, for the isotope's tabulated quadrupole moment Q (Stone, IAEA, INDC(NDS)-0833, 2021).", "The remaining notes are on the crystal's structure and ground state.", "The gap in r²SCAN is typically 20 to 30% too narrow, by our tests."], "values": {"sites": {"Rb": {"Vzz_1e21_V_per_m2": -8.82, "asymmetry": 0.0, "isotope": "87Rb", "quadrupole_coupling_size_MHz": 28.5, "highest_NQR_line_MHz": 14.2}, "La": {"Vzz_1e21_V_per_m2": 19.2, "asymmetry": 0.0, "Vzz_axis": "along c", "isotope": "139La", "quadrupole_coupling_size_MHz": 95.5, "highest_NQR_line_MHz": 20.5}, "O": {"Vzz_1e21_V_per_m2": 1.04, "asymmetry": 0.0, "isotope": "17O", "quadrupole_coupling_size_MHz": 0.642, "highest_NQR_line_MHz": 0.193}}}, "structure": {"cell": {"a": 3.732, "c": 13.098}, "sites": [["Rb", "2c", "1/3", "2/3", 0.25], ["La", "2a", 0, 0, 0], ["O", "4f", "1/3", "2/3", 0.5913]], "relaxed_in": "r²SCAN", "starting_structure": "a calculated one from the Alexandria database"}, "ground_state": {"method": "r²SCAN", "program": "dft", "energy_above_hull_meV_per_atom": 0, "magnetic_order": "none"}, "run_times": {"this_property": ["r²SCAN single point with electric field gradients (8 atoms, 300 k-points): 10 s on 4 vCPUs (Intel Xeon)."]}}